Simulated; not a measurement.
{"formula": "BaRuVO6", "space_group": "P312", "property": "band gap and magnetic moments under pressure", "method": {"name": "r²SCAN, from cells of slightly less and more volume with the shape and atoms relaxed, at 0 K", "program": "dft", "known_error": "In our tests of r²SCAN on nine mostly stiff crystals without moments, the gap's dE/d ln V was on average 1.0 eV from the measured one and its dE/dP 7 meV per GPa, though a soft crystal's error per GPa can be many times that, and those tests say nothing of a magnet's slopes."}, "notes": ["The remaining notes are on the crystal's structure and ground state.", "r²SCAN can choose the wrong magnetic order, or give one to a crystal that really has none."], "caution": "Some of these results are doubtful; see the notes after them.", "structure": {"cell": {"a": 5.124, "c": 5.697}, "sites": [["Ba", "1a", 0, 0, 0], ["Ru", "1d", "1/3", "2/3", 0.5], ["V", "1f", "2/3", "1/3", 0.5], ["O", "6l", 0.3969, 0.009, 0.312]], "relaxed_in": "r²SCAN", "starting_structure": "a calculated one from the Alexandria database"}, "values": {"gap_slope_with_pressure_meV_per_GPa": -4.0, "gap_slope_with_log_volume_eV": 0.37, "least_direct_gap_slope_with_log_volume_eV": 0.39, "log_moment_slope_with_log_volume": 0.09, "hydrostatic_bulk_modulus_GPa": 93.9}, "ground_state": {"method": "r²SCAN", "program": "dft", "energy_above_hull_meV_per_atom": 83, "band_gap_eV": 1.07, "magnetic_order": "antiferromagnetic"}, "notes_on_the_results": {"notes": ["With 2% less and more volume (steps of 0.02 in ln V), and the shape and atoms relaxed, in the same magnetic order, the pressure changes by +1.95 and −1.81 GPa, which is a bulk modulus of 93.9 GPa. Each 1% of volume changes a by 0.18% and c by 0.65%.", "The r²SCAN gap changes by −9 meV when squeezed and by +6 meV when stretched, so dE/d ln V is 0.37 eV and dE/dP is −4.0 meV per GPa.", "The least direct gap changes by −10 meV when squeezed and by +6 meV when stretched, so its dE/d ln V is 0.39 eV and its dE/dP is −4.2 meV per GPa.", "The integral of the spin density's size, which is 0.32 μB per atom, changes by −0.19% when squeezed and by +0.16% when stretched, so d ln m/d ln V is 0.09.", "A small strain leads to a lower energy, so the structure may be unstable, and these results are for it with its symmetry kept.", "A slope of under 1 eV in the volume is within the method's error, so even its sign is unsure.", "The remaining notes are on the crystal's structure and ground state.", "A non-collinear magnetic order, of which none was calculated, is likely to be lower.", "Without a U, the gap in r²SCAN of a compound with moments on an open d shell can be several times too narrow.", "The ground state leaves out spin–orbit coupling, which is strong on Ru, and can change or remove the moments, and with them the order and any gap."]}, "run_times": {"this_property": ["r²SCAN relaxation in a fixed cell, 7 runs (18 atoms, 150 k-points, spin-polarised): from 32 s (1 step) to 72 s (5 steps) on 16 vCPUs (Intel Xeon), summing to 6.0 min.", "r²SCAN single point with band energies, 3 runs (18 atoms, 150 k-points, bands at 51 k-points, spin-polarised): 28 to 44 s each on 16 vCPUs (Intel Xeon), summing to 1.8 min.", "Together these used 2.1 vCPU-hours."]}}